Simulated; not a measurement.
{"material": "amorphous Ta₆₉Ga₂₆Bi₅ oxide", "nominal_atomic_percent": {"Bi": 1.57, "Ga": 8.15, "O": 68.65, "Ta": 21.63}, "how_its_cells_were_made": "The learned potential PET-MAD-S 1.6 cooled 6 melts of about 102 atoms (starting temperature 3800 to 4500 K) at 84 to 99 K/ps, with its pressure corrected to DFT's, to 45% of their starting temperature, and then to 300 K in a few ps. VASP, in r²SCAN+rVV10 without spin, then relaxed each glass's atoms and volume at 0 K. Springs kept the hot anions from pairing. So fast a quench leaves more disorder than a real glass has, and the composition may really crystallise or unmix.", "cell": "Number 5 of 6. One cell's values scatter about the glass's.", "atoms_in_the_cell": {"Bi": 1, "Ga": 9, "O": 70, "Ta": 22}, "structure": {"method": "A learned potential's quench, last relaxed in r²SCAN+rVV10 by our DFT code.", "cubic_cell_side_angstrom": 11.026, "positions_angstrom": {"Bi": [[7.28, 9.86, 8.34]], "Ga": [[1.59, 7.95, 6.36], [1.13, 1.07, 4.34], [0.99, 6.51, 2.78], [5.11, 3.57, 10.28], [2.64, 2.64, 1.71], [9.68, 5.61, 0.67], [5.81, 8.19, 3.35], [10.19, 0.01, 2.37], [7.46, 10.21, 0.82]], "O": [[2.93, 0.31, 4.42], [8.8, 5.77, 6.06], [2.14, 3.98, 0.64], [2.42, 0.62, 7.79], [4.54, 10.12, 6.39], [8.35, 0.73, 1.39], [0.83, 8.83, 10.64], [4.61, 1.67, 6.24], [8.47, 9.82, 10.22], [7.31, 3.43, 2.12], [8.11, 3.82, 7.67], [3.05, 10.1, 10.06], [10.91, 4.57, 6.97], [0.96, 10.68, 3.08], [10.89, 10.67, 8.84], [9.71, 9.37, 1.43], [10.18, 1.43, 3.73], [2.4, 6.48, 0.78], [1.63, 6.12, 6.15], [4.25, 6.33, 7.25], [10.46, 7.08, 3.82], [10.96, 5.1, 2.04], [7.51, 7.65, 4.07], [0.59, 4.67, 4.49], [8.7, 2.03, 5.83], [5.83, 10.72, 0.17], [6.33, 6.0, 9.06], [5.03, 8.5, 8.48], [2.64, 5.76, 3.13], [3.78, 2.19, 10.1], [0.35, 3.9, 9.65], [5.15, 1.51, 3.38], [10.99, 0.04, 5.83], [1.23, 2.25, 5.77], [2.64, 5.88, 9.15], [0.0, 6.34, 10.7], [9.27, 9.99, 3.84], [5.18, 3.5, 8.41], [8.72, 6.79, 1.62], [10.54, 2.2, 7.9], [4.0, 7.78, 10.52], [10.77, 7.75, 6.43], [2.23, 8.59, 4.78], [3.25, 1.03, 1.31], [1.4, 2.54, 3.05], [4.31, 3.58, 1.87], [2.22, 8.83, 7.77], [7.15, 9.04, 2.15], [8.93, 2.07, 9.83], [2.47, 3.32, 7.8], [9.26, 5.69, 8.8], [8.73, 10.45, 6.92], [4.86, 7.35, 4.79], [7.85, 7.94, 7.77], [9.14, 4.03, 4.18], [10.97, 0.43, 0.6], [5.23, 5.07, 3.56], [3.45, 9.62, 1.53], [6.92, 0.11, 4.99], [4.7, 9.73, 3.72], [4.92, 7.16, 2.04], [1.56, 8.24, 2.25], [3.43, 4.34, 5.46], [6.49, 3.18, 4.92], [8.8, 4.3, 10.77], [9.85, 2.89, 1.56], [6.42, 2.52, 10.92], [4.62, 5.24, 10.84], [6.52, 5.29, 6.3], [4.79, 0.42, 8.76]], "Ta": [[10.62, 6.1, 5.63], [10.45, 10.06, 10.61], [1.69, 4.07, 6.23], [4.81, 5.72, 5.55], [8.03, 3.81, 5.73], [4.5, 6.58, 9.15], [4.99, 0.28, 4.87], [2.5, 8.45, 0.43], [2.62, 9.67, 3.36], [5.81, 3.26, 3.13], [3.99, 2.15, 7.95], [0.54, 0.77, 7.46], [8.85, 8.12, 2.91], [8.21, 2.48, 0.53], [3.76, 9.83, 8.06], [4.17, 0.4, 10.84], [7.77, 6.11, 7.82], [8.86, 0.22, 5.28], [1.46, 5.22, 10.44], [10.64, 3.44, 3.14], [3.96, 5.62, 1.84], [9.65, 3.66, 8.93]]}}, "density": {"method": "The volume that VASP's r²SCAN+rVV10 gave after the learned potential's quench.", "known_error": "It was 4% from the measured density (root mean square) in 45 oxide glasses and dense films.", "g_per_cm3": 7.36}, "thermal_conductivity": {"method": "Calculated by the harmonic theory of Allen and Feldman, in r²SCAN+rVV10 without spin, by our plane-wave PAW DFT code. That relaxed the cell's atoms again at its volume, to 0.003 eV/Å, and found its force constants by perturbation theory, at 500 eV and Γ. They were interpolated to 4×4×4 wavevectors, with the long-ranged forces of the Born charges. A mode's diffusivity sums its couplings to the others by the heat flux, and we gave that sum's delta function a Gaussian's standard deviation of 1.1 meV, which is four spacings of the lower half of the modes. The modes have Bose–Einstein statistics, and the structure is frozen at every temperature. Anharmonicity, the long free paths of sound waves, any electrons' heat and a film's interfaces are left out.", "known_error": "It usually reads low, and it failed its check on films. For about 55 bulk oxide glasses at room temperature, it gave a median 0.8 of the measured value, and 0.65 to 1.1 for eight in ten. About a quarter of those were measured as diffusivities, which we multiplied by our own heat capacities. For 19 oxide and nitride films the median was 0.8 too, but that range was 0.5 to 1.6, and it predicted the changes between one laboratory's films no better than assuming none. In–Zn and In–Ga–Zn oxides read 0.45 to 0.75, and no oxide of Hf or Zr could be checked. Other temperatures are nearly unchecked, and the cold values can be much lower still, as Si₃N₄'s was at 100 K.", "cautions": ["Some of these results are doubtful; see the notes after them."], "at_300_k_w_per_m_k": 0.691, "along_x_y_and_z_at_300_k_w_per_m_k": [0.703, 0.662, 0.709], "by_temperature_w_per_m_k": {"100 K": 0.366, "150 K": 0.49, "200 K": 0.579, "250 K": 0.644, "300 K": 0.691, "400 K": 0.754, "500 K": 0.79, "600 K": 0.813}, "notes_on_the_results": {"cautions": ["In this cell, some interpolated modes away from Γ are imaginary, and are left out."]}}, "dielectric_response": {"method": "Perturbation theory in r²SCAN+rVV10 by our DFT code, on a shifted 2×2×2 mesh, with the ions' part from the harmonic modes at Γ. One soft mode can dominate that part in a cell.", "known_error": "These weren't themselves checked against measurements. In 356 oxide cells both constants were a median 2% above those of a method in VASP, whose static constant erred by about 25% against measured oxides. That one was 1.6 to 1.8 times too high for five of nine films with much La or Zr, and only 0.4 to 0.6 of the four highest measured constants, those of Nb₂O₅, SrTa₂O₆, LaLuO₃ and a bismuth borate.", "electronic_dielectric_constant": 4.23, "static_dielectric_constant": 19.7, "mean_born_charges_e": {"Bi": 4.23, "Ga": 3.35, "O": -2.38, "Ta": 6.01}}, "run_times": ["r²SCAN+rVV10 relaxation, perturbation theory with a field and Allen–Feldman sums in our DFT code (102 atoms): 587 s on 16 vCPUs (AMD EPYC)."]}